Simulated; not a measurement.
{"formula": "Ca8As5S", "space_group": "I-4", "property": "optical response and colour of a metal", "method": {"name": "r²SCAN+rVV10", "program": "dft", "known_error": "In our tests on 21 metals, its reflectance near 633 nm missed the measured one by 4 percentage points in the median, but by 19 to 28 in copper, TiN and AuAl₂, and in an earlier test by 38 in VN."}, "notes": ["The spectrum is that of independent particles, without local fields or spin–orbit coupling. The free electrons' damping isn't calculated, but taken as 0.1 eV. The transitions between bands are smeared by 0.1 eV, and their lifetimes, which would smooth peaks and dips, are left out.", "A reflectance is a flat surface's at normal incidence, and the colour is that of its mirror reflection in daylight. They and ε are means over polarisations. The film is free-standing and has that mean ε, and the sunlight is AM1.5G. The sphere is far smaller than the wavelength, and a value for a range is a mean over photon energy.", "The lowest plasmon is taken as the first energy at which ε₁ rises through zero with an ε₂ under 2, or under 5 if that zero is sharp. The strongest peak of energy loss can lie far higher. Over 8 eV ε₁ often grazes zero, so the plasmon can be many eV wide, and another zero could have counted. Its energy hasn't been tested against measurement."], "structure": {"cell": {"a": 8.814, "c": 8.871}, "sites": [["Ca", "8g", 0.0664, 0.1839, 0.3029], ["Ca", "8g", 0.0734, 0.3197, 0.9405], ["As", "2a", 0, 0, 0], ["As", "8g", 0.1282, 0.2516, 0.6215], ["S", "2c", 0, 0.5, 0.25]], "relaxed_in": "r²SCAN+rVV10", "starting_structure": "a calculated one from the Alexandria database"}, "values": {"unscreened_plasma_energy_of_free_electrons_eV": 1.65, "polarisation_of_plasmon_and_onset": "none, as they are those of the mean ε", "lowest_plasmon_eV": 14.38, "interband_onset_eV": null, "reflectance_percent": {"450 nm": 35, "550 nm": 27, "633 nm": 22, "650 nm": 21}, "permittivity_at_633_nm": {"ε1": 7.6, "ε2": 0.19}, "interband_ε2": {"0.5 eV": 17, "0.75 eV": 4.8, "1 eV": 3.1, "1.25 eV": 1.9, "1.5 eV": 0.68, "2 eV": 0.13, "3 eV": 11, "5 eV": 8.6}, "colour_CIELAB": {"L*": 59, "a*": -3, "b*": -12, "C*": 13}, "sunlight_absorbed_by_an_opaque_piece_percent": 74, "daylight_through_a_10_nm_film_percent": 76, "width_of_hyperbolic_range_eV": 0.0, "absorption_of_a_small_sphere_in_water_um2_per_um3": {"400 to 700 nm": 3.9, "700 to 1350 nm": 4.7}, "mean_interband_ε2_from_800_to_2500_nm": 4.4}, "ground_state": {"method": "r²SCAN+rVV10", "program": "dft", "energy_above_hull_meV_per_atom": 28, "magnetic_order": "none"}, "notes_on_the_results": {"notes": ["The free electrons' plasma energy is 1.65 eV (1.7 across c and 1.6 along c). The mean ε₁ first rises through zero at 0.86 eV, but with an ε₂ of 4.0 that is too damped to count as a plasmon. With such a loss a zero counts only if its width is under a fifth of its energy, and this one's width is 0.41 eV. The lowest zero that is sharp, or has little loss, is the plasmon at 14.38 eV.", "Up to 8 eV, the mean ε₂ of the transitions between bands has local peaks of 11 at 3.1 eV and 8.6 at 5.1 eV. It is already over 1 at 0.3 eV, the lowest energy that is looked at, so no onset is given. But it falls under 1 higher up. Counting only energies below 5 eV, it stays there longest from 1.41 eV, and that stretch ends at 2.42 eV. A clear window, in which it stays under 1 just above the plasmon, is looked for only where the plasmon lies under 5 eV.", "At 633 nm, depending on the polarisation, it reflects 21% across c and 23% along c, a contrast of 2 points.", "Between 0.5 and 5 eV, a small sphere of it in water absorbs with its most prominent peak at 0.80 eV, where its cross-section for each volume is 15 μm² per μm³ and ε is −2.2 + 4.8i for the polarisation that absorbs most. By 5 eV that cross-section has risen further, to 39. The sphere's plasmon needs ε₁ near −3.5 and a small ε₂.", "From 5.72 eV to 5.83 eV, ε₁ is negative for one polarisation and positive for another, and that is the widest of several such stretches. But to count as hyperbolic it has to be larger in size than ε₂ in both, and no such range is 0.05 eV wide. Within that stretch it comes nearest at 5.78 eV, where ε is −0.31 + 8.2i across c and 0.31 + 8.3i along c.", "The remaining notes are on the crystal's structure and ground state.", "The ground state's Fermi level lies about 0.5 eV below a gap of about 1.9 eV, with 1 hole between them for every 14 atoms."]}, "run_times": {"this_property": ["r²SCAN+rVV10 single point with independent-particle optics (14 atoms, 192 k-points, 48-point k-mesh for the optics, 217 bands, k·p interpolation between the k-points): 51 s on 16 vCPUs (AMD EPYC)."]}}